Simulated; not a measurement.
{"formula": "Cs2Al2O(OH)6", "space_group": "Aea2", "property": "band gap", "method": {"name": "HSE06, without phonons or spin–orbit coupling, but for the values that name the coupling", "program": "dft"}, "values": {"band_gap_eV": 6.37, "gap_type": "direct", "valence_top_at": "Γ", "conduction_bottom_at": "Γ", "least_direct_gap_eV": 6.37, "band_gap_with_spin_orbit_eV": 6.37}, "structure": {"cell": {"a": 10.609, "b": 7.831, "c": 10.561}, "sites": [["Cs", "8b", 0.2046, 0.0187, 0], ["Al", "8b", 0.0042, 0.2942, 0.2302], ["O", "4a", 0, 0, 0.7875], ["O", "8b", 0.0354, 0.2236, 0.5683], ["O", "8b", 0.113, 0.3282, 0.81], ["O", "8b", 0.1477, 0.1863, 0.2583], ["H", "8b", 0.0095, 0.3252, 0.9979], ["H", "8b", 0.1185, 0.4497, 0.791], ["H", "8b", 0.2285, 0.2434, 0.2705]], "relaxed_in": "r²SCAN", "starting_structure": "a guess, made by putting other elements into another crystal's structure, and relaxing or resizing it with learned potentials"}, "ground_state": {"method": "r²SCAN", "program": "dft", "energy_above_hull_meV_per_atom": 0, "band_gap_eV": 5.29, "magnetic_order": "none"}, "notes_on_the_results": {"notes": ["Spin–orbit coupling doesn't change the gap in r²SCAN on this structure, and so is taken not to change HSE06's."], "on_the_method": {"known_error": "In our tests on 19 crystals other than halides to which it gave over 6 eV, HSE06 missed the measured gap, mostly an edge of absorption, by 0.65 eV on average, and was usually too narrow."}}, "run_times": {"this_property": ["HSE06 single point with band energies (34 atoms, 16 k-points, bands at 4 k-points): 34 s on 16 vCPUs (Intel Xeon).", "r²SCAN+SOC single point with band energies (34 atoms, 32 k-points, with a search for the band edges over many further k-points): 2.1 min on 16 vCPUs (Intel Xeon).", "Together these used 42 vCPU-minutes.", "Of these, the runs added for a study of the band edges with spin–orbit coupling (methods run: r²SCAN+SOC) used 33 vCPU-minutes.", "A calculation may also rest on runs that weren't added for it."]}}